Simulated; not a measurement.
{"formula": "BaScCo4P4", "space_group": "P4/mmm", "property": "orbital make-up of the electronic states", "method": {"name": "r²SCAN, with Löwdin's projections of the states", "program": "our DFT code", "known_error": "In our tests on 61 crystals, our DFT code and VASP agreed within 0.05 eV on a centre and 1 point on a share nine times in ten, but another choice of orbitals often changes a share by 10 to 60% of itself, and typically moves a centre by 0.1 eV, or by 0.3 for an early metal's d and 0.7 for a metal's p."}, "notes": ["Our DFT code projects the states on free atoms' orbitals, made orthogonal by Löwdin's method, and our own script averages over energy, so counts and shares are approximate.", "A shell's centre is the mean energy of the middle 80% of its filled states, over all its element's atoms, and its marks are the means around their 10% and 90% points. Its count includes its share of the bonds, so a formally empty shell has one too.", "Energies are from the Fermi level, and states are counted down to −12 eV, or −17 for Ba 5p, Sc 3d and P 3p. A shell may have gaps between its marks, so its centre is a mean and needn't be a level. Weight in a distant band can pull a mark far out, and the centre too.", "Densities of states are of both spins, and are converged to about 5%, except beside narrow peaks and in dips. Those at the Fermi level are averaged over about 0.1 eV, so beside a steep edge they take in its tail.", "The rest of the states lies in shells that aren't named, such as most elements' outer s, or in no orbital, as between the atoms. Most metals' empty p shells aren't projected on, so their neighbours' counts and shares take in part of that weight.", "The empty d shell of Ba is projected on for the shares, and not for the counts.", "The d shells of Ba and Sc are wide enough to take in part of the neighbours' states, so their weight in the filled states and at the Fermi level can be too high.", "These states are calculated without spin–orbit coupling, which would split Ba 5p.", "The remaining notes are on the crystal's structure and ground state.", "r²SCAN puts the magnetic metals Cr, Fe and Co too low in energy beside many of their compounds, so one that has been made can seem unstable, most of all where that element is among its competing phases.", "r²SCAN can give a metal moments that are too large, or that the real one lacks, and can choose the wrong order."], "caution": "The crystal's structure or ground state is in some doubt; see the notes after the results.", "values": {"filled_shells": {"Ba 5p": {"electrons_per_atom": 6.0, "centre_eV": -13.72, "lower_mark_eV": -14.4, "upper_mark_eV": -12.3}, "Sc 3d": {"electrons_per_atom": 2.0, "centre_eV": -2.73, "lower_mark_eV": -8.3, "upper_mark_eV": -0.3}, "Co 3d": {"electrons_per_atom": 8.0, "centre_eV": -2.34, "lower_mark_eV": -4.8, "upper_mark_eV": -0.7}, "P 3p": {"electrons_per_atom": 3.9, "centre_eV": -4.78, "lower_mark_eV": -7.4, "upper_mark_eV": -1.9}}, "states_at_the_fermi_level_per_eV_per_atom": 0.45, "mean_states_per_eV_per_atom_in_ranges_from_the_fermi_level": {"−1.5 to 0 eV": 0.81, "−0.3 to 0 eV": 0.56, "0 to 0.3 eV": 0.46, "0 to 1.5 eV": 0.53}, "shares_at_the_fermi_level_percent": {"Co 3d": 53, "P 3p": 20, "Sc 3d": 12, "Ba 5d": 6, "the rest": 10}, "states_at_the_fermi_level_per_eV_per_atom_of_its_element": {"Ba 5d": 0.27, "Sc 3d": 0.52, "Co 3d": 0.59, "P 3p": 0.22}}, "structure": {"cell": {"a": 3.761, "c": 10.761}, "sites": [["Ba", "1a", 0, 0, 0], ["Sc", "1d", 0.5, 0.5, 0.5], ["Co", "4i", 0, 0.5, 0.2914], ["P", "2g", 0, 0, 0.3935], ["P", "2h", 0.5, 0.5, 0.1835]], "relaxed_in": "r²SCAN", "starting_structure": "a calculated one, made by putting other elements into a structure from the Materials Project or the Crystallography Open Database and relaxing it with the learned potential PET-OMat"}, "ground_state": {"method": "r²SCAN", "program": "our DFT code", "energy_above_hull_meV_per_atom": 22, "magnetic_order": "ferromagnetic", "kind_of_order_is_decided_in_this_method": false}, "notes_on_the_results": {"notes": ["Within 1.5 eV of the Fermi level the density of states, per eV and atom and averaged over about 0.1 eV, is highest (1.24) at the lower end of that range. Within 1.5 eV of the Fermi level it is lowest (0.35) at the upper end of that range.", "The remaining notes are on the crystal's structure and ground state.", "The magnetic order is undecided, since the lowest states are too close to rank with confidence."]}, "run_times": {"this_property": ["Our DFT code, r²SCAN single point with density of states, 2 runs (10 atoms, 400 k-points, 1,944-point k-mesh for the density of states, spin-polarised): 40 to 50 s each on 16 vCPUs (AMD EPYC).", "Of these, the runs added for the analysis of the shells (methods run: r²SCAN) used 11 vCPU-minutes.", "Of these, the runs added for the analysis of the Fermi level (methods run: r²SCAN) used 13 vCPU-minutes.", "A calculation may also rest on runs that weren't added for it."]}}